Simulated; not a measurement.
{"formula": "Y2CSe", "space_group": "R3m", "property": "Bader charges", "method": {"name": "r²SCAN, with Bader's analysis of the density", "program": "our DFT code", "known_error": "In our tests on over 100 crystals, our DFT code's and VASP's mean charges of an element differed by 0.01 e in the median, and by about 0.3 e at most, in perchlorates, where our DFT code's match a calculation with all the electrons."}, "notes": ["A Bader charge is not an oxidation state: in a salt it's usually smaller, and in an alloy it also counts how the atoms share the space.", "Our own script averages the atoms' charges, and gives any maximum of the density on a bond between two like atoms of a non-metal or metalloid to those atoms."], "structure": {"cell": {"a": 3.736, "c": 20.142}, "sites": [["Y", "3a", 0, 0, 0], ["Y", "3a", 0, 0, 0.2], ["C", "3a", 0, 0, 0.5989], ["Se", "3a", 0, 0, 0.7677]], "relaxed_in": "r²SCAN", "starting_structure": "a calculated one from the Alexandria database"}, "values": {"mean_charges_e": {"Y": 1.84, "C": -2.28, "Se": -1.4}, "mean_basin_volumes_Å3": {"Y": 14.9, "C": 21.2, "Se": 30.1}}, "ground_state": {"method": "r²SCAN", "program": "our DFT code", "energy_above_hull_meV_per_atom": 72, "magnetic_order": "none"}, "notes_on_the_results": {"notes": ["The remaining notes are on the crystal's structure and ground state.", "The crystal lies 72 meV per atom above another structure of this formula, one from Alexandria in space group R-3m.", "At its size, the gap in r²SCAN is typically 20 to 40% too narrow, by our tests, and can be under half the real one."]}, "run_times": {"this_property": ["Our DFT code, r²SCAN single point with Bader charges (4 atoms, 500 k-points): 5 s on 4 vCPUs (AMD EPYC)."]}}